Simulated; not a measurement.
{"material": "amorphous Y₀.₇Nd₀.₃O₁.₅ on monolayer WSe₂", "family": "amorphous insulators on monolayer channels", "design": {"channel": "WSe2", "host": "Y", "guest": "Nd", "share": 0.3, "nitrogen": 0}, "what": "one periodic stack of amorphous Y₀.₇Nd₀.₃O₁.₅ and monolayer WSe₂, with two interfaces", "formula": "Nd14W12Y32H8O73Se24", "method": "A stack is periodic, with one perfect trigonal prismatic sheet of 12 formula units between the two faces of a film of the insulator. The film was melted and quenched alone by the learned potential PET-MAD, with every mass set to 25 u, and four hydrogens on each face, which extra anions balance (two H₂O in an oxide). Restraints kept it within 21 Å, the anions apart, and each hydrogen on an anion near its face. That potential, with D3's dispersion, laid the sheet on the film and set the stack's height. Then r²SCAN+rVV10 relaxed its atoms for up to about eight steps at Γ, and r²SCAN at one other k-point lined up the sheet and the film's middle by the potentials at their atoms. The insulator's edges are medians over 6 cells of the glass alone, which PET-MAD quenched and r²SCAN relaxed. They are from PBE0 with 1/ε∞ of exact exchange, in one snapshot of PET-MAD's zero-point and 300 K vibrations. The sheet is cut from the 2H crystal, as r²SCAN+rVV10 relaxes that. Its edges are the free sheet's in HSE06, each moved as spin–orbit coupling moves r²SCAN's. The code is our DFT code, but for the crystal, the spin–orbit shifts and the glass's ε∞, which are VASP's.", "check_against_measurements": {"summary": "This method failed its check, against 20 barriers for holes by photoemission on MoS₂ and WS₂ of one or more layers. A change of insulator was 1.31 eV off (root mean square), where 0.5 was allowed and predicting no change gives 1.28. The values were 1.0 eV off, and the worst, one each of TiO₂ and ZnO, 2.5 eV. Three changes of channel on silica were 0.95 eV off, against 0.57. Six conduction edges by internal photoemission were from 0.4 eV too low to 1.4 eV too high. These figures are from before hydrogen was tethered to the anions in the melt. The channel's gap, which the barrier for electrons subtracts, is unchecked, as are the density, the permittivity and the bonds.", "properties": {}}, "known_limit": "Where our DFT code holds a lanthanide's 4f shell in the core, it uses pslibrary's PAW files with an added f projector. That projector was set by agreement with VASP, so a repeat in VASP isn't wholly independent.", "caveats": ["The barriers rest on the dipoles of the film's faces, which the potential and the assumed amount of hydrogen set, and the standard errors leave that out. The potential feels no long-range field, and nothing keeps a film unpolarised. So a stack's barriers are for the film's middle, between faces whose own can differ by 2 eV. An insulator that is grown on a sheet may meet it quite differently, and its screening of the sheet's gap isn't included.", "A stack has a gap if r²SCAN gives it over 0.3 eV at its one k-point. The others are averaged in, and the mean is unsound if they are the majority.", "The learned potential treated Nd as La. DFT has Nd with its 4f shell in the core, so the edges leave out any 4f levels.", "By our own rule, a cell is partly crystallised if its cations' strongest Bragg peak is over half a perfect crystal's. Glassy ones have 0.15 to 0.4 of it, and some lie between.", "The hybrid's gaps of these glasses can miss those of real films by about 2 eV either way. Silica's is 9.9 eV against a measured 8.9 (Afanas'ev and Stesmans, 2000).", "The quick quench leaves defects in some films, such as molecules of water, or silicon with under four anions."], "this_stack": {"electron_barrier_ev": 2.734, "hole_barrier_ev": 0.821, "r2scan_gap_at_one_k_point_ev": 1.544}, "mean_of_all_stacks": {"electron_barrier_ev": 2.738, "hole_barrier_ev": 0.817, "percent_with_a_gap": 100.0}, "partly_crystallised": false, "strongest_bragg_peak_of_the_cations": 0.417, "closest_pair_across_without_hydrogen": {"atoms": "Se–O", "angstrom": 2.93}, "hydrogens_on_no_anion": 0, "oxygens_with_two_or_more_hydrogens": 0, "quench_ps": 14.7, "structure_from_learned_potential": {"lattice_angstrom": [[11.424, 0.0, 0.0], [-5.712, 9.894, 0.0], [0.0, 0.0, 24.646]], "sites_fractional": [["W", 0.1753, 0.6771, 0.0659], ["Se", 0.8427, 0.3448, 0.9976], ["Se", 0.8419, 0.343, 0.1331], ["W", 0.3438, 0.0102, 0.0657], ["Se", 0.0102, 0.6772, 0.9987], ["Se", 0.0092, 0.6764, 0.1342], ["W", 0.175, 0.18, 0.0656], ["Se", 0.8461, 0.8433, 0.9997], ["Se", 0.8396, 0.8437, 0.1311], ["W", 0.3415, 0.5115, 0.0644], ["Se", 0.0095, 0.1785, 0.9967], ["Se", 0.0076, 0.1765, 0.1329], ["W", 0.5062, 0.8418, 0.0644], ["Se", 0.174, 0.5108, 0.9976], ["Se", 0.1753, 0.5097, 0.1331], ["W", 0.5078, 0.344, 0.0649], ["Se", 0.176, 0.0115, 0.0006], ["Se", 0.1776, 0.013, 0.1329], ["W", 0.6729, 0.6756, 0.0647], ["Se", 0.3412, 0.3439, 0.997], ["Se", 0.342, 0.3468, 0.132], ["W", 0.8441, 0.0132, 0.0644], ["Se", 0.5084, 0.6767, 0.9966], ["Se", 0.5076, 0.6769, 0.1323], ["W", 0.6762, 0.1786, 0.065], ["Se", 0.3402, 0.8429, 0.9972], ["Se", 0.3422, 0.8432, 0.1331], ["W", 0.8434, 0.5108, 0.0659], ["Se", 0.5091, 0.1773, 0.9974], ["Se", 0.5098, 0.1779, 0.1323], ["W", 0.0108, 0.8425, 0.0668], ["Se", 0.6762, 0.5098, 0.9979], ["Se", 0.675, 0.5109, 0.132], ["W", 0.0085, 0.3433, 0.0653], ["Se", 0.675, 0.0109, 0.9979], ["Se", 0.6744, 0.0091, 0.1307], ["Nd", 0.6344, 0.8246, 0.5705], ["O", 0.2319, 0.2797, 0.3845], ["O", 0.7949, 0.0813, 0.8046], ["Y", 0.6276, 0.5064, 0.6154], ["Y", 0.2387, 0.1412, 0.8307], ["O", 0.2931, 0.8077, 0.4855], ["Y", 0.0669, 0.3994, 0.6727], ["Nd", 0.3383, 0.204, 0.5758], ["O", 0.9936, 0.8838, 0.2431], ["O", 0.8683, 0.8905, 0.3759], ["Y", 0.9316, 0.4977, 0.572], ["O", 0.821, 0.129, 0.3644], ["Y", 0.4012, 0.4397, 0.7299], ["O", 0.2987, 0.0682, 0.4245], ["O", 0.2564, 0.6733, 0.3879], ["O", 0.625, 0.2336, 0.423], ["Y", 0.4282, 0.745, 0.4461], ["O", 0.1627, 0.8556, 0.6436], ["O", 0.7225, 0.8541, 0.8942], ["O", 0.6588, 0.7986, 0.2795], ["O", 0.4246, 0.9206, 0.2702], ["O", 0.6352, 0.4914, 0.4195], ["O", 0.874, 0.6561, 0.8821], ["O", 0.1177, 0.4779, 0.4747], ["Y", 0.7959, 0.4654, 0.378], ["O", 0.1286, 0.5787, 0.6063], ["O", 0.1138, 0.3173, 0.5971], ["O", 0.8512, 0.5793, 0.6316], ["O", 0.0947, 0.0519, 0.6033], ["O", 0.214, 0.4834, 0.3029], ["O", 0.0426, 0.6014, 0.2702], ["O", 0.0323, 0.0951, 0.8501], ["O", 0.4055, 0.0405, 0.5521], ["O", 0.5591, 0.0611, 0.6632], ["Y", 0.4254, 0.7547, 0.702], ["Nd", 0.8437, 0.7191, 0.4711], ["Y", 0.2807, 0.0305, 0.2759], ["O", 0.6119, 0.4788, 0.7064], ["O", 0.5204, 0.9353, 0.8498], ["Y", 0.7973, 0.4346, 0.7063], ["O", 0.1411, 0.7121, 0.8099], ["O", 0.1591, 0.9339, 0.8775], ["O", 0.7522, 0.5738, 0.3103], ["O", 0.259, 0.32, 0.7934], ["Y", 0.9557, 0.8152, 0.6053], ["O", 0.9564, 0.8696, 0.6936], ["O", 0.709, 0.7244, 0.6336], ["Y", 0.9201, 0.8757, 0.8692], ["Nd", 0.0999, 0.0536, 0.4075], ["O", 0.3445, 0.8753, 0.7417], ["Y", 0.0976, 0.6549, 0.4477], ["Y", 0.44, 0.0208, 0.4636], ["O", 0.9871, 0.4417, 0.7495], ["O", 0.6055, 0.9779, 0.5094], ["O", 0.3519, 0.2288, 0.2346], ["O", 0.2992, 0.5239, 0.6817], ["Nd", 0.4416, 0.1155, 0.7193], ["Y", 0.7514, 0.7179, 0.7227], ["O", 0.4618, 0.1686, 0.3225], ["Y", 0.9693, 0.1201, 0.5626], ["O", 0.4357, 0.3013, 0.4869], ["Y", 0.9745, 0.7328, 0.3056], ["Y", 0.2396, 0.2965, 0.2878], ["Nd", 0.5785, 0.3613, 0.261], ["O", 0.4143, 0.5569, 0.4123], ["O", 0.1356, 0.0776, 0.3153], ["Y", 0.63, 0.1263, 0.5814], ["Y", 0.111, 0.0892, 0.6923], ["O", 0.6411, 0.8776, 0.7217], ["Y", 0.2023, 0.4563, 0.3924], ["O", 0.1903, 0.0097, 0.7604], ["O", 0.6454, 0.7448, 0.4524], ["O", 0.9778, 0.137, 0.4724], ["Y", 0.2515, 0.7053, 0.3019], ["Y", 0.6164, 0.1032, 0.3359], ["Nd", 0.8881, 0.0114, 0.2899], ["O", 0.9813, 0.4353, 0.3757], ["Nd", 0.7628, 0.0988, 0.7006], ["Y", 0.6568, 0.3627, 0.4975], ["O", 0.5006, 0.6428, 0.7658], ["O", 0.0317, 0.7277, 0.5344], ["O", 0.0124, 0.2052, 0.7171], ["O", 0.4306, 0.1268, 0.8239], ["O", 0.8842, 0.3479, 0.8571], ["O", 0.3323, 0.2289, 0.6782], ["O", 0.4664, 0.4229, 0.3183], ["O", 0.5359, 0.9379, 0.3995], ["Y", 0.949, 0.5527, 0.8237], ["Nd", 0.9576, 0.368, 0.2818], ["O", 0.4284, 0.6502, 0.5226], ["Y", 0.497, 0.5196, 0.4883], ["O", 0.4145, 0.7665, 0.6154], ["O", 0.1868, 0.8471, 0.3216], ["Y", 0.6207, 0.832, 0.8126], ["Nd", 0.9068, 0.2982, 0.4525], ["Nd", 0.6596, 0.1741, 0.8447], ["O", 0.7336, 0.1005, 0.2598], ["O", 0.689, 0.5641, 0.5295], ["O", 0.8868, 0.6267, 0.753], ["Nd", 0.61, 0.6402, 0.3526], ["O", 0.0329, 0.2238, 0.2596], ["O", 0.807, 0.8273, 0.7989], ["Y", 0.2582, 0.8122, 0.5773], ["O", 0.8602, 0.3361, 0.6457], ["O", 0.6742, 0.2359, 0.7547], ["O", 0.7358, 0.3237, 0.3084], ["O", 0.9578, 0.6901, 0.3948], ["O", 0.8644, 0.8846, 0.5363], ["Nd", 0.7539, 0.9737, 0.435], ["Y", 0.3208, 0.8959, 0.83], ["O", 0.7777, 0.0482, 0.6063], ["O", 0.7948, 0.2856, 0.5318], ["Y", 0.2902, 0.5291, 0.587], ["Y", 0.4351, 0.2801, 0.3939], ["O", 0.8701, 0.4988, 0.4708], ["Nd", 0.0294, 0.2881, 0.8099], ["Y", 0.1007, 0.798, 0.7273], ["O", 0.5873, 0.304, 0.586], ["O", 0.4262, 0.4432, 0.5794], ["H", 0.4871, 0.9288, 0.2423], ["H", 0.6137, 0.7828, 0.2451], ["H", 0.7029, 0.0851, 0.2228], ["H", 0.955, 0.8406, 0.209], ["H", 0.8, 0.6036, 0.9064], ["H", 0.1751, 0.9398, 0.9162], ["H", 0.6967, 0.8937, 0.9228], ["H", 0.8509, 0.0426, 0.8152]]}, "structure_after_r2scan": {"lattice_angstrom": [[11.424, 0.0, 0.0], [-5.712, 9.894, 0.0], [0.0, 0.0, 24.646]], "sites_fractional": [["W", 0.1568, 0.6926, 0.0713], ["Se", 0.8261, 0.3626, 0.0018], ["Se", 0.8237, 0.3581, 0.138], ["W", 0.3251, 0.0272, 0.0714], ["Se", 0.9923, 0.6938, 0.0036], ["Se", 0.9912, 0.6919, 0.14], ["W", 0.157, 0.1943, 0.0715], ["Se", 0.8285, 0.8584, 0.0038], ["Se", 0.8219, 0.8617, 0.1368], ["W", 0.3245, 0.5265, 0.0702], ["Se", 0.9932, 0.1947, 0.0013], ["Se", 0.9888, 0.1924, 0.1381], ["W", 0.4894, 0.8582, 0.0691], ["Se", 0.1577, 0.5273, 0.0026], ["Se", 0.1574, 0.5248, 0.1385], ["W", 0.4897, 0.3585, 0.0709], ["Se", 0.1571, 0.0271, 0.0051], ["Se", 0.1584, 0.0276, 0.1401], ["W", 0.656, 0.6928, 0.0701], ["Se", 0.3235, 0.3588, 0.003], ["Se", 0.3241, 0.3605, 0.1392], ["W", 0.8262, 0.0285, 0.0687], ["Se", 0.4906, 0.692, 0.0017], ["Se", 0.4901, 0.6936, 0.1382], ["W", 0.658, 0.1945, 0.0686], ["Se", 0.3219, 0.8594, 0.0026], ["Se", 0.3247, 0.8591, 0.1384], ["W", 0.8257, 0.5271, 0.0709], ["Se", 0.489, 0.193, 0.0021], ["Se", 0.4938, 0.1935, 0.1381], ["W", 0.9924, 0.8588, 0.0723], ["Se", 0.6576, 0.5258, 0.0032], ["Se", 0.6573, 0.5267, 0.1384], ["W", 0.9909, 0.359, 0.0698], ["Se", 0.6572, 0.0261, 0.0011], ["Se", 0.657, 0.0266, 0.135], ["Nd", 0.6408, 0.8202, 0.5689], ["O", 0.231, 0.2691, 0.3811], ["O", 0.8006, 0.0809, 0.7982], ["Y", 0.6332, 0.5016, 0.6137], ["Y", 0.2439, 0.1429, 0.8242], ["O", 0.299, 0.8024, 0.4816], ["Y", 0.0743, 0.3986, 0.6696], ["Nd", 0.3504, 0.2003, 0.5752], ["O", 0.9445, 0.855, 0.247], ["O", 0.8837, 0.8884, 0.3828], ["Y", 0.9369, 0.493, 0.5686], ["O", 0.8341, 0.126, 0.3677], ["Y", 0.4079, 0.4423, 0.7271], ["O", 0.3069, 0.0613, 0.4153], ["O", 0.2643, 0.6642, 0.3846], ["O", 0.6523, 0.2328, 0.4218], ["Y", 0.4352, 0.7371, 0.4435], ["O", 0.166, 0.8462, 0.6401], ["O", 0.7326, 0.8601, 0.8924], ["O", 0.6559, 0.8044, 0.2963], ["O", 0.4305, 0.915, 0.2729], ["O", 0.6412, 0.4816, 0.4195], ["O", 0.8808, 0.6567, 0.8818], ["O", 0.1228, 0.4702, 0.4729], ["Y", 0.7996, 0.4531, 0.3764], ["O", 0.1345, 0.5726, 0.6021], ["O", 0.122, 0.3105, 0.597], ["O", 0.8584, 0.5753, 0.6293], ["O", 0.1044, 0.0478, 0.5976], ["O", 0.2137, 0.4699, 0.3014], ["O", 0.0453, 0.5882, 0.2658], ["O", 0.0365, 0.0939, 0.845], ["O", 0.4096, 0.035, 0.5489], ["O", 0.5574, 0.045, 0.6606], ["Y", 0.4361, 0.7616, 0.6981], ["Nd", 0.8486, 0.7097, 0.4677], ["Y", 0.3002, 0.0287, 0.2892], ["O", 0.6189, 0.4809, 0.7045], ["O", 0.527, 0.9349, 0.847], ["Y", 0.8042, 0.4332, 0.7031], ["O", 0.1408, 0.7222, 0.8099], ["O", 0.1746, 0.9487, 0.878], ["O", 0.7519, 0.5602, 0.309], ["O", 0.258, 0.321, 0.7887], ["Y", 0.9606, 0.8101, 0.6009], ["O", 0.9642, 0.8692, 0.6894], ["O", 0.7165, 0.7202, 0.6299], ["Y", 0.9279, 0.8775, 0.8656], ["Nd", 0.1042, 0.0529, 0.4085], ["O", 0.3478, 0.8745, 0.74], ["Y", 0.1022, 0.6451, 0.4439], ["Y", 0.4441, 0.0153, 0.461], ["O", 0.9952, 0.4425, 0.7474], ["O", 0.6149, 0.9714, 0.5092], ["O", 0.3548, 0.2092, 0.2355], ["O", 0.3082, 0.5262, 0.6785], ["Nd", 0.4443, 0.1087, 0.7162], ["Y", 0.7597, 0.7188, 0.7189], ["O", 0.4856, 0.179, 0.3265], ["Y", 0.9749, 0.117, 0.5603], ["O", 0.4401, 0.2895, 0.4854], ["Y", 0.9754, 0.7199, 0.303], ["Y", 0.2361, 0.281, 0.2853], ["Nd", 0.5852, 0.3556, 0.2643], ["O", 0.4167, 0.5397, 0.412], ["O", 0.1321, 0.0606, 0.3151], ["Y", 0.6334, 0.1164, 0.5795], ["Y", 0.1171, 0.0892, 0.6868], ["O", 0.6508, 0.874, 0.7191], ["Y", 0.206, 0.4465, 0.3917], ["O", 0.1964, 0.0108, 0.7556], ["O", 0.6496, 0.7328, 0.4472], ["O", 0.982, 0.136, 0.4705], ["Y", 0.2559, 0.6928, 0.2986], ["Y", 0.6348, 0.102, 0.3391], ["Nd", 0.889, 0.0028, 0.2977], ["O", 0.9881, 0.4302, 0.3746], ["Nd", 0.7664, 0.0967, 0.6967], ["Y", 0.6645, 0.3549, 0.4963], ["O", 0.5019, 0.6412, 0.7646], ["O", 0.0346, 0.723, 0.5309], ["O", 0.0126, 0.2003, 0.7131], ["O", 0.4385, 0.1295, 0.8175], ["O", 0.8859, 0.3437, 0.8532], ["O", 0.3416, 0.2227, 0.6746], ["O", 0.4652, 0.4163, 0.3168], ["O", 0.5457, 0.936, 0.4011], ["Y", 0.9548, 0.552, 0.8211], ["Nd", 0.9689, 0.3633, 0.2847], ["O", 0.4407, 0.6475, 0.5208], ["Y", 0.5053, 0.5133, 0.4883], ["O", 0.4231, 0.7638, 0.6112], ["O", 0.1865, 0.8285, 0.3183], ["Y", 0.6261, 0.8299, 0.8094], ["Nd", 0.908, 0.2904, 0.4509], ["Nd", 0.6661, 0.1708, 0.8346], ["O", 0.7231, 0.0629, 0.2613], ["O", 0.6977, 0.557, 0.5279], ["O", 0.892, 0.6247, 0.7504], ["Nd", 0.6139, 0.6264, 0.3544], ["O", 0.0297, 0.2097, 0.2579], ["O", 0.8129, 0.8243, 0.7969], ["Y", 0.2634, 0.8066, 0.5737], ["O", 0.8661, 0.3304, 0.6442], ["O", 0.6782, 0.2302, 0.7472], ["O", 0.7493, 0.316, 0.3029], ["O", 0.959, 0.6772, 0.3916], ["O", 0.866, 0.8812, 0.53], ["Nd", 0.7614, 0.9636, 0.4375], ["Y", 0.3279, 0.9, 0.8279], ["O", 0.7839, 0.0408, 0.6061], ["O", 0.8019, 0.2784, 0.5311], ["Y", 0.2984, 0.5252, 0.5844], ["Y", 0.435, 0.2819, 0.3937], ["O", 0.8772, 0.4928, 0.4698], ["Nd", 0.0289, 0.2805, 0.8032], ["Y", 0.105, 0.7968, 0.7244], ["O", 0.5935, 0.2971, 0.5856], ["O", 0.4323, 0.4357, 0.5773], ["H", 0.5154, 0.9428, 0.2534], ["H", 0.6127, 0.8215, 0.2661], ["H", 0.732, 0.102, 0.2263], ["H", 0.8904, 0.8026, 0.2169], ["H", 0.7965, 0.6032, 0.9006], ["H", 0.1908, 0.9615, 0.9165], ["H", 0.703, 0.9036, 0.9177], ["H", 0.8536, 0.0385, 0.8088]]}, "definitions": "The barrier for holes is the channel's valence edge less the insulator's, and that for electrons is the insulator's conduction edge less the channel's. By our own rule, the glass's valence edge passes over one filled level for every 20 anions, which in oxides usually puts it 0.2 to 0.7 eV under the highest, and with nitrogen can put it further. Its conduction edge passes over up to as many empty levels that are spread over fewer than ten atoms.", "run_times": ["r²SCAN and HSE06 on the channel in our DFT code, 2 runs (3 to 12 atoms): 24 to 45 s each on 16 vCPUs (AMD EPYC, Intel Xeon).", "melt, quench and vibrations of the glass with PET-MAD, 6 runs (100 atoms): 1,949 to 3,194 s each on 4 vCPUs (AMD EPYC).", "r²SCAN relaxation of the glass in our DFT code, 6 runs (100 atoms): 125 to 705 s each on 16 vCPUs (AMD EPYC).", "levels of the glass in our DFT code, once with HSE06 and twice with dielectric-dependent PBE0, 6 runs (100 atoms): 237 to 841 s each on 16 vCPUs (AMD EPYC, Intel Xeon).", "melt and quench of the film with PET-MAD, 16 runs (127 atoms): 1,577 to 3,429 s each on 4 vCPUs (AMD EPYC).", "relaxation of the sheet on the film with PET-MAD and D3, 16 runs (163 atoms): 368 to 1,013 s each on 4 vCPUs (AMD EPYC).", "r²SCAN+rVV10 relaxation of the stack in our DFT code, 16 runs (163 atoms): 98 to 196 s each on 16 vCPUs (AMD EPYC, Intel Xeon)."]}